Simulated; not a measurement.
{"formula": "KSn2VCl8", "space_group": "P-1", "property": "effective masses", "method": {"name": "r²SCAN+U+rVV10 without spin–orbit coupling or phonons, as the bare bands' conductivity masses, averaged over each edge's carriers at 300 K", "program": "The DFT code and BoltzTraP2 26.3.1"}, "notes": ["A carrier's mass is the harmonic mean over directions.", "The distance to the next band is the least at one k-point, among the states within 0.1 eV of the edge.", "A density-of-states mass is that of one band with both spins which would hold as many carriers.", "The moments are held in their order, which a real crystal may have lost at 300 K. Another order, even of nearly the same energy, can halve or double a heavy mass.", "Values are capped at 50 mₑ. A heavier mass is only rough, and the interpolation's noise can make it far too light.", "These masses can depend strongly on the U, and with the same U two codes differed by a quarter in one of our tests. Real carriers in such a crystal may hop as small polarons, which are left out.", "Coordinates of k are in the reciprocal axes of the conventional cell.", "The remaining notes are on the crystal's structure and ground state.", "In our tests on five chlorides and bromides, the gap in r²SCAN with a U was up to 1.5 eV too narrow.", "r²SCAN+U+rVV10 can choose the wrong magnetic order, or give one to a crystal that really has none."], "caution": "Some of these results are doubtful; see the notes after them.", "structure": {"cell": {"a": 6.354, "b": 6.49, "c": 8.19, "alpha": 87.18, "beta": 72.48, "gamma": 95.45}, "sites": [["K", "1a", 0, 0, 0], ["Sn", "2i", 0.3654, 0.4493, 0.2699], ["V", "1b", 0, 0, 0.5], ["Cl", "2i", 0.0986, 0.694, 0.6118], ["Cl", "2i", 0.2226, 0.1973, 0.6318], ["Cl", "2i", 0.2514, 0.5654, 0.0023], ["Cl", "2i", 0.3223, 0.0431, 0.2343]], "relaxed_in": "r²SCAN+U+rVV10 (U = 1 eV on V)", "starting_structure": "a calculated one from the Alexandria database"}, "values": {"electron_mass_mₑ": 8.1, "electron_masses_by_direction_mₑ": {"along b": 2.9, "at 6° from a": 45, "at 3° from the normal to the ab plane": "over 50"}, "electron_density_of_states_mass_mₑ": 6.6, "effective_density_of_conduction_states_at_300_K_per_cm3": 4.3e+20, "conduction_bottom_at": "Γ", "distance_to_the_next_conduction_band_of_its_spin_eV": 1.22, "distance_to_the_conduction_bottom_of_the_other_spin_eV": 1.22, "hole_mass_mₑ": 3.2, "hole_masses_by_direction_mₑ": {"at 21° from [11−1]": 2.0, "at 9° from [111]": 3.2, "at 25° from the normal to the bc plane": 7.3}, "hole_density_of_states_mass_mₑ": 2.8, "effective_density_of_valence_states_at_300_K_per_cm3": 1.2e+20, "valence_top_at": "zone-boundary point k = (0.5, −0.5, 0.5)", "distance_to_the_next_valence_band_of_its_spin_eV": 0.22, "distance_to_the_valence_top_of_the_other_spin_eV": 0.3}, "ground_state": {"method": "r²SCAN+U+rVV10", "program": "dft", "energy_above_hull_meV_per_atom": 42, "magnetic_order": "ferromagnetic", "kind_of_order_is_decided_in_this_method": false}, "notes_on_the_results": {"notes": ["Electrons, whose edge lies at Γ: 2.94 mₑ along b, 45.0 at 6° from a and 140 at 3° from the normal to the ab plane, with a harmonic mean of 8.11. Their density-of-states mass, that of one band with both spins which would hold as many carriers as all their valleys do, is 6.64 mₑ. At the edge's own wavevector, the next band of its spin lies 1.54 eV higher. Among the states within 0.1 eV of the edge, that vertical distance falls to about 1.22 eV. The other spin's edge lies about 1.22 eV higher.", "HSE06 puts the conduction bottom at zone-boundary point k = (0, 0, 0.5), so the electrons' masses may differ from these.", "The gap of these bands, 1.31 eV, is well under HSE06's, 2.42, but HSE06 can overstate the gaps of such compounds, so either may be the nearer.", "The remaining notes are on the crystal's structure and ground state.", "The crystal's relaxation moved far from the starting structure.", "The magnetic order is undecided, since the lowest states are too close to rank with confidence.", "The gap depends on the order: in r²SCAN+U+rVV10 and on the same k-points, another state, with opposed spins and no net moment, has a gap that is 0.19 eV wider."], "on_the_method": {"known_error": "We have no test on magnets or on bands as narrow as its electrons' and holes', whose masses depend strongly on the functional and the U, and whose real carriers often hop as small polarons."}}, "run_times": {"this_property": ["r²SCAN+U+rVV10 single point with band energies, 5 runs (12 atoms, 144 k-points, spin-polarised): from 30 s (bands at 46 k-points) to 67 s (bands at 320 k-points) on 16 vCPUs (Intel Xeon), summing to 4.2 min.", "BoltzTraP2, band interpolation and Boltzmann transport (12 atoms, 5 bands, 406 irreducible k-points): 7 s on 4 vCPUs (AMD EPYC).", "Together these used 67 vCPU-minutes."]}}